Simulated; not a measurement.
{"formula": "NaAc4AuO8", "space_group": "Cmmm", "property": "relaxed structure and formation energy", "method": {"name": "r²SCAN", "program": "dft", "known_error": "On oxides and halides in our tests, it missed measured formation enthalpies by 0.07 eV per atom and volumes by 1% on average."}, "notes": ["A learned potential took the relaxation's first steps, and DFT finished it. No distortion of lower symmetry was looked for, except any that an order of spins or orbitals brings, so the crystal may be unstable against one.", "The values with spin–orbit coupling rest on a further run, with no atom moved. All the others leave it out.", "The hull is built from a list of measured and predicted phases of these elements, in the same method. Most of those were relaxed by a learned potential and then loosely by DFT, which in a few left the potential's cell as it was.", "In our tests the cohesive energies of 22 transition metals missed by 0.4 eV per atom on average, and a compound carries its elements' errors in proportion.", "A label such as Ac1 counts that element's sites, in the structure's order.", "The formation energy is relative to bcc Na, fcc Au, fcc Ac and O₂ molecules.", "Our list of phases has no other structure of this formula, so none was compared.", "Actinium has no stable isotope, so this crystal is radioactive.", "In our tests on compounds of Rh, Ir, Pd, Pt or Au with oxygen or a halogen, the gap in r²SCAN was typically 30 to 50% narrower than HSE06's, which may itself be too wide."], "structure": {"cell": {"a": 5.998, "b": 12.905, "c": 6}, "sites": [["Na", "2a", 0, 0, 0], ["Au", "2c", 0.5, 0, 0.5], ["Ac", "4i", 0, 0.3517, 0], ["Ac", "4j", 0, 0.1495, 0.5], ["O", "8m", 0.25, 0.25, 0.2481], ["O", "8o", 0.2625, 0, 0.2632]], "relaxed_in": "r²SCAN", "before_relaxation": {"source": "a guess, made by putting other elements into another crystal's structure, and relaxing or resizing it with learned potentials", "space_group": "Cmmm", "cell": {"a": 5.978, "b": 12.802, "c": 5.981}, "sites": [["Na", "2a", 0, 0, 0], ["Au", "2c", 0.5, 0, 0.5], ["Ac", "4i", 0, 0.3531, 0], ["Ac", "4j", 0, 0.1481, 0.5], ["O", "8m", 0.25, 0.25, 0.2486], ["O", "8o", 0.2589, 0, 0.259]]}}, "values": {"formation_energy_eV_per_atom": -2.908, "energy_above_hull_meV_per_atom": 0, "cohesive_energy_eV_per_atom": 5.86, "band_gap_eV": 2.23, "gap_is_direct": true, "least_direct_gap_eV": 2.23, "density_g_per_cm3": 8.98, "volume_Å3_per_atom": 16.59, "magnetic_order": "none", "formation_energy_with_spin_orbit_eV_per_atom": -2.911, "band_gap_with_spin_orbit_eV": 2.17, "least_direct_gap_with_spin_orbit_eV": 2.18, "dimensions_of_bonding": 3, "is_polar": false, "nearest_neighbours_Å": {"Au–O": 2.01, "Na–O": 2.23, "Ac–O": 2.49}, "neighbours": {"Na": "4 O at 2.23 Å [NaO₄ square]", "Au": "4 O at 2.01 Å [AuO₄ square]", "Ac1": "8 O (4 at 2.49 and 4 at 2.86 Å) [AcO₈ cube]", "Ac2": "8 O (4 at 2.49 and 4 at 2.87 Å) [AcO₈ cube]", "O1": "4 Ac at 2.49 Å", "O2": "1 Au at 2.01 Å, 1 Na at 2.23 Å and 4 Ac (2 at 2.86 and 2 at 2.87 Å)"}, "shortest_distances_of_other_pairs_Å": {"Na–Ac": 3.56, "Au–Ac": 3.56, "Ac–Ac": 3.83}, "lowest_mixture_of_other_formulas": [{"formula": "Ac3AuO6", "space_group": "P2/m", "share_of_atoms": 0.476, "formation_energy_eV_per_atom": -2.874, "structure_is_by_analogy": true}, {"formula": "Ac2O3", "space_group": "P-3m1", "share_of_atoms": 0.357, "formation_energy_eV_per_atom": -3.6, "structure_is_from": "the Materials Project"}, {"formula": "Na3AuO3", "space_group": "P4_2/mnm", "share_of_atoms": 0.167, "formation_energy_eV_per_atom": -1.205, "structure_is_from": "the Materials Project"}], "energy_above_that_mixture_meV_per_atom": -53}, "notes_on_the_results": {"notes": ["Through its 4 O, Na shares edges with 8 Ac, and corners with 4 Au. Through its 4 O, Au shares edges with 8 Ac, and corners with 4 Na. Through its 8 O, each Ac shares a face with 1 Ac, edges with 2 Na, 2 Au and 8 Ac, and corners with 4 Ac.", "The relaxed crystal is itself among the listed phases, one built by analogy with a form of LiLa₄AuO₈.", "No moments survive from a start with parallel spins.", "The band gap is direct, at a point near k = (0.51, 0.15, 0.5). The conduction bands are as low at the zone-boundary point k = (0.5, 0.5, 0.5), to within 0.01 eV. Here k is in the reciprocal axes of the conventional cell."]}, "run_times": {"relaxation_and_ground_state": ["The learned potential PET-MAD, first guess at the structure, which DFT may not use (14 atoms): 10 s on 4 vCPUs (Intel Xeon).", "r²SCAN single point, 3 runs (14 atoms): from 18 s (36 k-points) to 21 s (36 k-points, spin-polarised) on 4 vCPUs, summing to 59 s.", "r²SCAN relaxation (14 atoms, 36 k-points, 7 steps): 37 s on 4 vCPUs (AMD EPYC).", "r²SCAN single point with band energies (14 atoms, 36 k-points, bands at 77 k-points): 19 s on 16 vCPUs (Intel Xeon).", "r²SCAN single point with band energies, 2 runs (14 atoms, 36 k-points): 10 s (bands at 12 k-points) and 11 s (bands at 10 k-points) on 4 vCPUs (AMD EPYC).", "r²SCAN+SOC single point with band energies (14 atoms, 36 k-points, bands at 12 k-points): 45 s on 16 vCPUs (Intel Xeon).", "Together these used 26 vCPU-minutes."]}}